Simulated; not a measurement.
{"formula": "HoPS", "space_group": "Pnma", "property": "refractive index and optical absorption", "method": {"name": "r²SCAN by independent particles, moved to HSE06's gap, without excitons, local fields, phonons or spin–orbit coupling", "program": "our DFT code"}, "notes": ["The 4f electrons of Ho are held in the core, so every transition from or to them is missing, and the real crystal can absorb light below these onsets.", "The onsets share the error of HSE06's gap. In our tests on six semiconductors with 4f electrons in the core, HSE06's gap was narrower than the measured one, mostly an edge of absorption, by 0.35 eV on average and by up to 0.6.", "Coordinates of k are in the reciprocal axes of the conventional cell.", "The remaining notes are on the crystal's structure and ground state.", "Ho is calculated as trivalent, with its 4f electrons held in the core, so their moment and levels are left out. Its PAW file is pslibrary's, regenerated with an added f projector that was set by agreement with VASP."], "caution": "Some of these results are doubtful; see the notes after them.", "values": {"refractive_index_at_long_wavelengths": 3.27, "electronic_permittivity": 10.7, "refractive_index_at_589_nm": 3.68, "refractive_index_at_589_nm_by_polarisation": {"along a": 3.84, "along b": 3.99, "along c": 3.21}, "birefringence_at_long_wavelengths": 0.423, "birefringence_at_589_nm": 0.783, "abbe_number": null, "onset_of_direct_absorption_at_1_per_μm_eV": 0.81, "onset_above_band_gap_eV": 0.03, "onset_of_direct_absorption_at_10_per_μm_eV": 2.39, "direct_absorption_at_589_nm_per_μm": 6.4, "efficiency_of_an_ideal_solar_cell_0.5_μm_thick_by_direct_absorption_percent": 19.6}, "structure": {"cell": {"a": 5.332, "b": 5.298, "c": 16.621}, "sites": [["Ho", "4c", 0.0126, 0.25, 0.1465], ["Ho", "4c", 0.4853, 0.25, 0.8619], ["P", "8d", 0.2066, 0.5372, 0.9973], ["S", "4c", 0.0091, 0.25, 0.3158], ["S", "4c", 0.4866, 0.25, 0.689]], "relaxed_in": "r²SCAN", "starting_structure": "a calculated one from the Materials Project"}, "ground_state": {"method": "r²SCAN", "program": "our DFT code", "energy_above_hull_meV_per_atom": 0, "magnetic_order_without_4f_moments": "none"}, "notes_on_the_results": {"notes": ["Every transition is moved up by 0.36 eV, which makes the least direct gap 0.80 eV, as in HSE06. That is also its band gap, to within 0.02 eV.", "The transition across r²SCAN's least direct gap, at the zone-boundary point k = (0.5, 0, 0), is weak: its Kane energy 2|p|²/m is 0.21 eV, as a mean over polarisations (0.00 along a, 0.62 along b and 0.00 along c). Several states lie at each end, and the Kane energy is summed over those at one end. The first transition at that point whose mean Kane energy is 1 eV or more lies 2.13 eV higher.", "Some polarisation reaches 1 per μm at 0.80 eV, and at 1.83 eV all of them do, a spread of 1.03 eV. By axis, it is first reached at 1.83 eV along a, 0.80 eV along b and 1.53 eV along c. In between, the strongest absorption falls back to 1.3 per μm, at 1.54 eV.", "Up to 8 eV, the mean ε₂, smoothed, has peaks of 0.67 at 0.9 eV, 11 at 3.7 eV and 13 at 5.1 eV.", "Light of 589 nm lies above the direct gap, so the index there is the real part of a complex one, which we haven't tested and which can change fast with the wavelength. The mean index rises by 0.3671 from 656 to 486 nm, for an Abbe number of 7.3, which doesn't count, since the crystal absorbs at or near those wavelengths.", "Sunlight (AM1.5G) offers 55.3 mA/cm² above the band gap of 0.79 eV, of which a film 500 nm thick on a mirror, with no reflection at its front, absorbs 42.8. With only the radiative loss of a perfect absorber with that gap, a film's efficiency would be 19.6%.", "The remaining notes are on the crystal's structure and ground state.", "In r²SCAN, a gap as narrow as this crystal's is often half the real one, or less."], "on_the_method": {"known_error": "We have no test with 4f electrons held in the core, and in our tests on 54 other crystals with direct gaps over 1.2 eV, it missed the refractive index measured below the gap by 3% on average."}}, "run_times": {"this_property": ["Our DFT code, HSE06 single point with band energies (24 atoms, 36 k-points, bands at 4 k-points): 4.0 min on 32 vCPUs (AMD EPYC).", "Our DFT code, r²SCAN single point with independent-particle optics (24 atoms, 80 k-points, 131 empty bands): 19 min on 4 vCPUs (AMD EPYC).", "Our DFT code, r²SCAN single point with independent-particle optics (24 atoms, 80 k-points, 1 k-point for the optics, 69 empty bands): 16 s on 16 vCPUs (AMD EPYC).", "Together these used 3.4 vCPU-hours."]}}